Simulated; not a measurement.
{"formula": "SnGe3Te4", "space_group": "R3m", "property": "a calculation that gave no result", "of": {"calculation": "quasi-harmonic phonons", "settings": {"functional": "r2SCAN", "axes": true}}, "method": {"name": "quasi-harmonic phonons, for the crystal as relaxed in r²SCAN+rVV10", "program": "dft"}, "notes": ["The remaining notes are on the crystal's structure and ground state.", "The ground state's two gaps alone don't show whether spin–orbit coupling has inverted the bands."], "caution": "The crystal's structure or ground state is in some doubt; see the notes after the results.", "structure": {"cell": {"a": 8.494, "c": 11.069}, "sites": [["Sn", "3a", 0, 0, 0], ["Ge", "9b", 0.1666, 0.8334, 0.315], ["Te", "3a", 0, 0, 0.5189], ["Te", "9b", 0.1694, 0.8306, 0.8517]], "relaxed_in": "r²SCAN+rVV10", "starting_structure": "an ordered model of a disordered alloy, made by putting other elements into a structure from the Materials Project or the Crystallography Open Database and relaxing it with the learned potential PET-OMat"}, "ground_state": {"method": "r²SCAN+rVV10", "program": "dft", "energy_above_hull_meV_per_atom": 38, "magnetic_order": "none"}, "notes_on_the_results": {"notes": ["The expansion isn't settled, since the electrons can settle in several states, and in these runs they didn't find the one that they had as the crystal relaxed.", "The remaining notes are on the crystal's structure and ground state.", "In r²SCAN+rVV10, a gap as narrow as this crystal's is often half the real one, or less."]}, "run_times": {"this_calculation": ["The learned potential PET-OMAD, relaxation, and quasi-harmonic phonons in supercells (8-atom unit cell): 1.8 min on 4 vCPUs (AMD EPYC).", "The learned potential PET-MAD, relaxation, and quasi-harmonic phonons in supercells (8-atom unit cell): 1.9 min on 4 vCPUs (AMD EPYC).", "The learned potential PET-OMat, relaxation, and quasi-harmonic phonons in supercells (8-atom unit cell): 2.8 min on 4 vCPUs (AMD EPYC).", "r²SCAN+rVV10 single point (8 atoms, 256 k-points): 22 s on 4 vCPUs (AMD EPYC).", "Together these used 27 vCPU-minutes."]}}